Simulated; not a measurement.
{"formula": "Ga4SnSb2Se", "space_group": "I-42m", "property": "electric field gradients and quadrupole couplings", "method": {"name": "r²SCAN+rVV10", "program": "dft", "known_error": "In our tests on 74 crystals, 83 quadrupole couplings of various elements lay typically 10% from the measured ones, and within 25% four times in five, though small ones can be far off."}, "notes": ["The gradients are for atoms at rest. Vzz is the tensor's principal value of largest size. A coupling is the size of eQVzz/h, for the isotope's tabulated quadrupole moment Q (Stone, IAEA, INDC(NDS)-0833, 2021).", "Spin–orbit coupling is left out, which can move the gradients at and beside Sn and Sb. In our tests it moved some heavy elements' by next to nothing, and Bi's in Bi₂Se₃ by over half.", "The remaining notes are on the crystal's structure and ground state.", "The ground state's two gaps alone don't show whether spin–orbit coupling has inverted the bands.", "With spin–orbit coupling a gap in r²SCAN+rVV10 is usually too narrow, unless the bands are inverted, so it needn't be nearer the real one than the gap without."], "caution": "The crystal's structure or ground state is in some doubt; see the notes after the results.", "structure": {"cell": {"a": 6.032, "c": 12.081}, "sites": [["Ga", "8i", 0.2473, 0.2473, 0.3778], ["Sn", "2a", 0, 0, 0], ["Sb", "4d", 0, 0.5, 0.25], ["Se", "2b", 0, 0, 0.5]], "relaxed_in": "r²SCAN+rVV10", "starting_structure": "a calculated one from the Alexandria database"}, "values": {"sites": {"Ga": {"Vzz_1e21_V_per_m2": 9.1, "asymmetry": 0.51, "isotope": "69Ga", "quadrupole_coupling_size_MHz": 37.6, "highest_NQR_line_MHz": 19.6}, "Sn": {"Vzz_1e21_V_per_m2": -0.98, "asymmetry": 0.0}, "Sb": {"Vzz_1e21_V_per_m2": 2.27, "asymmetry": 0.0, "Vzz_axis": "along c", "isotope": "121Sb", "quadrupole_coupling_size_MHz": 29.7, "highest_NQR_line_MHz": 8.92}, "Se": {"Vzz_1e21_V_per_m2": 0.83, "asymmetry": 0.0}}}, "ground_state": {"method": "r²SCAN+rVV10", "program": "dft", "energy_above_hull_meV_per_atom": 47, "magnetic_order": "none"}, "notes_on_the_results": {"notes": ["By Löwdin's projections, Sb's p orbital along the axis of Vzz holds 1.11 electrons, and the two across it 1.13 each on average. These counts move charge from anions to cations, so they compare only between sites with like neighbours, and to about 0.03 electron. In our tests an imbalance of under 0.2 electron followed the gradient poorly.", "The remaining notes are on the crystal's structure and ground state.", "In r²SCAN+rVV10, a gap as narrow as this crystal's is often half the real one, or less."]}, "run_times": {"this_property": ["r²SCAN+rVV10 single point with electric field gradients (8 atoms, 200 k-points): 18 s on 4 vCPUs (AMD EPYC).", "r²SCAN+rVV10 single point (8 atoms, 200 k-points): 16 s on 4 vCPUs (AMD EPYC).", "Together these used 2.3 vCPU-minutes."]}}